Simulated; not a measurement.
{"formula": "Ir2AgB2", "space_group": "I4/mmm", "property": "Mössbauer parameters", "of": {"nucleus": "193Ir"}, "method": {"name": "r²SCAN", "program": "dft", "known_error": "These runs use's own PAW data, which differ from the ground state's."}, "notes": ["Spin–orbit coupling is left out, which can move the gradients at and beside Ir. In our tests it moved some heavy elements' by next to nothing, and Bi's in Bi₂Se₃ by over half."], "structure": {"cell": {"a": 2.927, "c": 14.096}, "sites": [["Ir", "4e", 0, 0, 0.3581], ["Ag", "2a", 0, 0, 0], ["B", "4d", 0, 0.5, 0.25]], "relaxed_in": "r²SCAN", "starting_structure": "a calculated one from the Alexandria database"}, "values": {"sites": {"Ir": {"isomer_shift_mm_per_s": 0.14, "quadrupole_splitting_mm_per_s": 1.94, "Vzz_1e21_V_per_m2": 12.6, "asymmetry": 0, "Vzz_axis": "along c"}}}, "ground_state": {"method": "r²SCAN", "program": "dft", "energy_above_hull_meV_per_atom": 102, "magnetic_order": "none"}, "notes_on_the_results": {"notes": ["The parameters are for atoms at rest. Velocities are for the γ ray of 73 keV. The splitting has the sign of eQVzz, for the ground level's tabulated quadrupole moment Q of +751 mb (Stone, IAEA, INDC(NDS)-0833, 2021).", "By Löwdin's projections in the DFT code, Ir's d orbitals hold 7.90 electrons, and dxy + dx²−y² − (dxz + dyz)/2 − dz² is +0.22, with z along the axis of Vzz. These counts move charge from anions to cations, so they compare only between sites with like neighbours, and to about 0.03 electron. A positive imbalance makes Vzz more positive, but uneven p orbitals, which aren't counted, often outweigh it.", "The isomer shift is against Ir metal, from the density at the nucleus by a straight line that is fitted to the measured shifts of 7 sites. So few sites make the known error itself unsure, and five of them are complex ions, which we calculated in salts of our own choice."]}, "run_times": {"this_property": ["r²SCAN single point with electric field gradients (5 atoms, 6,400 k-points): 1.8 min on 4 vCPUs (Intel Xeon).", "r²SCAN single point with electric field gradients on a coarser k-mesh as a check (5 atoms, 3,125 k-points): 12 s on 4 vCPUs (Intel Xeon).", "r²SCAN single point (5 atoms, 1,600 k-points): 19 s on 4 vCPUs (Intel Xeon).", "Together these used 9.4 vCPU-minutes."]}}